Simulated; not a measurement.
{"formula": "Ca16Fe5Ti11O47", "space_group": "P1", "property": "relaxed structure and formation energy", "method": {"name": "r²SCAN+U (U = 2.5 eV on Fe and 1.4 eV on Ti)", "program": "dft", "known_error": "On oxides and halides with a U in our tests, it missed measured formation enthalpies by 0.03 eV per atom and volumes by 1% on average. Its competing phases and elements may have used any of our builds. Put on one zero, their energies agreed within 0.13 meV per atom in nine of ten, but about one magnetic run in fifty ended in another state."}, "notes": ["A learned potential took the relaxation's first steps, and DFT finished it. No distortion of lower symmetry was looked for, except any that an order of spins or orbitals brings, so the crystal may be unstable against one.", "The hull is built from a list of measured and predicted phases of these elements, in the same method. Most of those were relaxed by a learned potential and then loosely by DFT, which in a few left the potential's cell as it was.", "The energies of the metals with a U, and of O₂, F₂ and Cl₂, each have a shift that is fitted to measured formation enthalpies.", "The states at the Fermi level are averaged over about 0.1 eV.", "A label such as Ca1 counts that element's sites, in the structure's order.", "The formation energy is relative to fcc Ca, Fe's fitted energy, Ti's fitted energy and O₂'s fitted energy.", "Our list of phases has no other structure of this formula, so none was compared.", "r²SCAN+U can choose the wrong magnetic order, or give one to a crystal that really has none."], "caution": "Some of these results are doubtful; see the notes after them.", "structure": {"cell": {"a": 7.61, "b": 10.754, "c": 10.91, "alpha": 90.45, "beta": 90.08, "gamma": 90.17}, "sites": [["Ca", "1a", 0, 0, 0], ["Ca", "1a", -0.0004, 0.7509, 0.7479], ["Ca", "1a", 0.0056, 0.4883, 0.0022], ["Ca", "1a", 0.0077, 0.4972, 0.4996], ["Ca", "1a", 0.0076, 0.2471, 0.2394], ["Ca", "1a", 0.4848, 0.5094, 0.4583], ["Ca", "1a", 0.4871, 0.5034, 0.9525], ["Ca", "1a", 0.4855, 0.7484, 0.2107], ["Ca", "1a", 0.4923, -0.0022, 0.4554], ["Ca", "1a", 0.4949, 0.7464, 0.7054], ["Ca", "1a", 0.4967, 0.0028, 0.9569], ["Ca", "1a", 0.4959, 0.2409, 0.2057], ["Ca", "1a", 0.5001, 0.2413, 0.7061], ["Ca", "1a", 0.9981, 0.7477, 0.2522], ["Ca", "1a", 0.9981, 0.2539, 0.7487], ["Ca", "1a", 0.9991, 0.9956, 0.4992], ["Fe", "1a", 0.2462, -0.0009, 0.7281], ["Fe", "1a", 0.2466, 0.9978, 0.2274], ["Fe", "1a", 0.2484, 0.4958, 0.2311], ["Fe", "1a", 0.7465, 0.236, 0.4839], ["Fe", "1a", 0.7453, 0.7469, 0.4778], ["Ti", "1a", 0.2417, 0.7529, 0.9787], ["Ti", "1a", 0.2423, 0.7522, 0.4807], ["Ti", "1a", 0.2472, 0.4971, 0.7284], ["Ti", "1a", 0.2526, 0.2452, 0.9746], ["Ti", "1a", 0.2554, 0.2474, 0.4757], ["Ti", "1a", 0.7363, 0.5097, 0.2116], ["Ti", "1a", 0.7444, 0.5035, 0.7265], ["Ti", "1a", 0.747, 0.2502, 0.9776], ["Ti", "1a", 0.7473, 0.754, 0.9755], ["Ti", "1a", 0.7469, 0.9955, 0.7263], ["Ti", "1a", 0.7498, 0.9948, 0.2294], ["O", "1a", 0.2018, 0.8897, 0.8783], ["O", "1a", 0.2055, 0.8471, 0.1251], ["O", "1a", 0.2081, 0.3948, 0.8731], ["O", "1a", 0.2061, 0.8498, 0.6227], ["O", "1a", 0.2081, 0.3531, 0.6207], ["O", "1a", 0.2085, 0.8906, 0.3759], ["O", "1a", 0.2148, 0.3973, 0.3748], ["O", "1a", 0.2133, 0.3577, 0.1287], ["O", "1a", 0.2794, 0.6027, 0.5846], ["O", "1a", 0.2839, 0.1477, 0.3329], ["O", "1a", 0.2837, 0.5953, 0.0913], ["O", "1a", 0.2845, 0.6378, 0.3313], ["O", "1a", 0.2865, 0.1056, 0.0796], ["O", "1a", 0.2849, 0.1068, 0.5773], ["O", "1a", 0.2898, 0.1485, 0.8336], ["O", "1a", 0.2882, 0.6411, 0.8353], ["O", "1a", 0.4962, 0.7846, 0.9898], ["O", "1a", 0.4956, 0.7826, 0.4871], ["O", "1a", 0.4983, 0.9587, 0.7418], ["O", "1a", 0.4969, 0.4565, 0.7362], ["O", "1a", 0.4994, 0.2905, 0.989], ["O", "1a", 0.4978, 0.9643, 0.238], ["O", "1a", 0.5085, 0.2895, 0.4867], ["O", "1a", 0.5173, 0.4466, 0.2547], ["O", "1a", 0.698, 0.6008, 0.0771], ["O", "1a", 0.7013, 0.0946, 0.5832], ["O", "1a", 0.7041, 0.644, 0.8296], ["O", "1a", 0.7014, 0.6417, 0.3314], ["O", "1a", 0.7059, 0.5947, 0.5818], ["O", "1a", 0.7082, 0.1432, 0.8351], ["O", "1a", 0.71, 0.1039, 0.0845], ["O", "1a", 0.71, 0.1566, 0.3349], ["O", "1a", 0.7858, 0.85, 0.1259], ["O", "1a", 0.7857, 0.8489, 0.6283], ["O", "1a", 0.785, 0.9014, 0.3739], ["O", "1a", 0.7907, 0.3529, 0.126], ["O", "1a", 0.7898, 0.8927, 0.8773], ["O", "1a", 0.7894, 0.3917, 0.8697], ["O", "1a", 0.793, 0.3482, 0.6086], ["O", "1a", 0.9811, 0.5251, 0.2392], ["O", "1a", 0.9862, 0.2195, 0.4574], ["O", "1a", 0.9931, 0.7034, 0.9703], ["O", "1a", 0.9955, 0.5336, 0.717], ["O", "1a", 0.9936, 0.7099, 0.468], ["O", "1a", 0.9938, 0.0387, 0.7179], ["O", "1a", 0.9975, 0.0348, 0.217], ["O", "1a", 1, 0.215, 0.9722]], "relaxed_in": "r²SCAN+U (U = 2.5 eV on Fe and 1.4 eV on Ti)", "before_relaxation": {"source": "a calculated one from the Open Quantum Materials Database", "space_group": "P1", "cell": {"a": 7.606, "b": 10.71, "c": 10.92, "alpha": 90.27, "beta": 90.06, "gamma": 90.15}, "sites": [["Ca", "1a", 0, 0, 0], ["Ca", "1a", 0.0003, 0.7543, 0.7467], ["Ca", "1a", 0.0045, 0.4914, 0.0004], ["Ca", "1a", 0.0059, 0.4993, 0.4993], ["Ca", "1a", 0.0074, 0.2497, 0.2383], ["Ca", "1a", 0.4846, 0.5137, 0.4525], ["Ca", "1a", 0.4873, 0.505, 0.9479], ["Ca", "1a", 0.4889, 0.7498, 0.2056], ["Ca", "1a", 0.4919, 0.0014, 0.4508], ["Ca", "1a", 0.4938, 0.7488, 0.7004], ["Ca", "1a", 0.4959, 0.0062, 0.9515], ["Ca", "1a", 0.4964, 0.2428, 0.2003], ["Ca", "1a", 0.4983, 0.243, 0.7009], ["Ca", "1a", 0.9973, 0.7505, 0.2511], ["Ca", "1a", 0.9981, 0.2579, 0.7471], ["Ca", "1a", 0.9988, 0.9989, 0.497], ["Fe", "1a", 0.2454, 0.0019, 0.7252], ["Fe", "1a", 0.2466, 0.9998, 0.2245], ["Fe", "1a", 0.2482, 0.4989, 0.2267], ["Fe", "1a", 0.7464, 0.2396, 0.4802], ["Fe", "1a", 0.7459, 0.7497, 0.4754], ["Ti", "1a", 0.2422, 0.7545, 0.9768], ["Ti", "1a", 0.243, 0.7551, 0.4764], ["Ti", "1a", 0.2475, 0.5001, 0.7253], ["Ti", "1a", 0.2504, 0.2477, 0.9729], ["Ti", "1a", 0.2553, 0.251, 0.4717], ["Ti", "1a", 0.7356, 0.5112, 0.2085], ["Ti", "1a", 0.7439, 0.5058, 0.7235], ["Ti", "1a", 0.7467, 0.2518, 0.9745], ["Ti", "1a", 0.7468, 0.7567, 0.9723], ["Ti", "1a", 0.7471, 0.9984, 0.7229], ["Ti", "1a", 0.749, 0.9976, 0.2269], ["O", "1a", 0.1999, 0.8942, 0.8746], ["O", "1a", 0.2022, 0.8487, 0.1233], ["O", "1a", 0.2046, 0.3971, 0.8701], ["O", "1a", 0.2048, 0.8538, 0.6213], ["O", "1a", 0.2058, 0.3556, 0.6176], ["O", "1a", 0.206, 0.8966, 0.3735], ["O", "1a", 0.2096, 0.4021, 0.3716], ["O", "1a", 0.2111, 0.3576, 0.1242], ["O", "1a", 0.2821, 0.6054, 0.5811], ["O", "1a", 0.2859, 0.1515, 0.3281], ["O", "1a", 0.2859, 0.5978, 0.085], ["O", "1a", 0.2856, 0.6435, 0.3267], ["O", "1a", 0.2873, 0.105, 0.0761], ["O", "1a", 0.2867, 0.1086, 0.5739], ["O", "1a", 0.2901, 0.1502, 0.8282], ["O", "1a", 0.2905, 0.6446, 0.8313], ["O", "1a", 0.4955, 0.7902, 0.9871], ["O", "1a", 0.4957, 0.7874, 0.4834], ["O", "1a", 0.4956, 0.9611, 0.7375], ["O", "1a", 0.4969, 0.4564, 0.7336], ["O", "1a", 0.4984, 0.2929, 0.9851], ["O", "1a", 0.4975, 0.9644, 0.2359], ["O", "1a", 0.5087, 0.2958, 0.4828], ["O", "1a", 0.5113, 0.4483, 0.2492], ["O", "1a", 0.6943, 0.6024, 0.0719], ["O", "1a", 0.6999, 0.0978, 0.5784], ["O", "1a", 0.7012, 0.6484, 0.8256], ["O", "1a", 0.7018, 0.6413, 0.3287], ["O", "1a", 0.703, 0.5983, 0.5774], ["O", "1a", 0.7065, 0.1478, 0.8299], ["O", "1a", 0.7073, 0.1039, 0.0802], ["O", "1a", 0.7084, 0.1594, 0.3308], ["O", "1a", 0.7873, 0.8502, 0.1243], ["O", "1a", 0.7868, 0.8512, 0.627], ["O", "1a", 0.7869, 0.9021, 0.3728], ["O", "1a", 0.7901, 0.352, 0.1253], ["O", "1a", 0.7901, 0.8987, 0.8751], ["O", "1a", 0.7909, 0.3963, 0.8682], ["O", "1a", 0.7952, 0.352, 0.6056], ["O", "1a", 0.984, 0.5302, 0.2292], ["O", "1a", 0.9863, 0.2214, 0.4535], ["O", "1a", 0.9925, 0.7048, 0.9654], ["O", "1a", 0.9953, 0.5385, 0.7139], ["O", "1a", 0.9946, 0.7108, 0.4659], ["O", "1a", 0.9957, 0.0437, 0.7135], ["O", "1a", 0.9969, 0.0387, 0.2145], ["O", "1a", 0.9986, 0.2139, 0.9682]]}}, "values": {"formation_energy_eV_per_atom": -3.08, "energy_above_hull_meV_per_atom": 28, "band_gap_eV": 0.0, "states_at_fermi_level_per_eV_per_atom": 0.05, "unenhanced_sommerfeld_coefficient_mJ_per_K2_per_mol_of_atoms": 0.13, "density_g_per_cm3": 4.09, "volume_Å3_per_atom": 11.3, "magnetic_order": "ferrimagnetic", "kind_of_order_is_decided_in_this_method": false, "net_moment_μB_per_formula_unit": 5.0, "dimensions_of_bonding": 3, "is_polar": true, "nearest_neighbours_Å": {"Ti–O": 1.79, "Fe–O": 1.84, "Ca–O": 2.28}, "neighbours": {"Ca1": "9 O (8 at 2.33 to 2.68 and 1 at 3.11 Å) and 1 Fe at 3.11 Å [3 more O at 3.20 to 3.28 Å]", "Ca2": "11 O (8 at 2.34 to 2.68 and 3 at 3.08 to 3.20 Å) [1 more O at 3.32 Å]", "Ca3, Ca9, Ca10, Ca13, Ca15 and Ca16": "8 O at 2.31 to 2.76 Å [more O from 2.95 Å]", "Ca4 and Ca5": "9 O at 2.30 to 3.02 Å [more O from 3.14 Å]", "Ca6": "7 O at 2.31 to 2.58 Å [1 more O at 2.95 Å]", "Ca7 and Ca12": "8 O at 2.28 to 2.75 Å [1 more O at 3.00 to 3.05 Å]", "Ca8": "9 O (8 at 2.34 to 2.70 and 1 at 3.03 Å) [1 more O at 3.17 Å]", "Ca11": "10 O (8 at 2.36 to 2.69 and 2 at 3.10 to 3.11 Å) [2 more O at 3.32 to 3.33 Å]", "Ca14": "10 O (8 at 2.36 to 2.67 and 2 at 3.11 Å) and 1 Ti at 3.11 Å [1 more O at 3.24 Å]", "Fe1, Fe2 and Fe5": "6 O at 1.93 to 2.05 Å [FeO₆ octahedron]", "Fe3": "6 O at 1.87 to 2.13 Å [FeO₆ octahedron, uneven bonds, angles 84 to 96°]", "Fe4": "5 O at 1.84 to 1.90 Å [FeO₅ square pyramid]", "Ti1, Ti2, Ti3, Ti4, Ti5, Ti7, Ti8, Ti9, Ti10 and Ti11": "6 O at 1.87 to 2.13 Å [TiO₆ octahedron, uneven bonds, angles 85 to 95°]", "Ti6": "5 O at 1.79 to 1.97 Å [TiO₅ square pyramid]", "O1, O2, O4, O6, O7, O8, O10, O12, O13, O14, O15, O26, O28, O34 and O35": "1 Ti at 1.87 to 2.09 Å, 1 Fe at 1.87 to 2.05 Å and 3 Ca at 2.31 to 2.69 Å", "O3, O5, O9, O16, O27, O30, O31, O33, O36, O37 and O38": "2 Ti at 1.87 to 2.02 Å (145 to 156° apart) and 3 Ca at 2.31 to 2.75 Å", "O11 and O39": "1 Fe at 1.84 to 1.89 Å, 1 Ti at 2.13 Å and 3 Ca at 2.38 to 2.73 Å", "O17, O20, O21 and O43": "2 Ti at 1.94 to 1.97 Å (151 to 159° apart) and 2 Ca at 2.33 to 2.45 Å", "O18, O22, O44 and O45": "1 Fe at 1.93 to 1.97 Å, 1 Ti at 1.94 to 1.96 Å (Fe–O–Ti 153 to 159°) and 4 Ca (2 at 2.32 to 2.43 and 2 at 2.95 to 3.11 Å)", "O19, O23, O24 and O46": "1 Ti at 1.86 to 1.98 Å, 1 Fe at 1.90 to 2.13 Å and 2 Ca at 2.28 to 2.45 Å", "O25": "2 Ti at 1.79 and 2.03 Å (150° apart) and 3 Ca (1 at 2.34, 1 at 2.69 and 1 at 2.76 Å)", "O29 and O32": "1 Ti at 1.89 to 2.10 Å, 1 Fe at 1.85 to 2.02 Å and 3 Ca (1 at 2.34 and 2 at 2.65 to 2.72 Å)", "O40": "1 Ti at 1.89 Å, 1 Fe at 2.06 Å (Ti–O–Fe 162°) and 4 Ca at 2.40 to 3.00 Å", "O41": "1 Fe at 1.86 Å, 1 Ti at 2.08 Å (Fe–O–Ti 160°) and 3 Ca (1 at 2.40, 1 at 2.46 and 1 at 3.02 Å)", "O42": "2 Ti at 1.95 and 1.97 Å (148° apart) and 3 Ca (1 at 2.34, 1 at 2.48 and 1 at 3.11 Å)", "O47": "2 Ti at 1.95 and 1.96 Å (159° apart) and 4 Ca (2 at 2.33 to 2.48 and 2 at 2.93 to 2.95 Å)"}, "shortest_distances_of_other_pairs_Å": {"Ca–Ti": 3.05, "Ca–Fe": 3.06, "Ca–Ca": 3.66, "Ti–Ti": 3.69, "Fe–Ti": 3.71}, "lowest_mixture_of_other_formulas": [{"formula": "CaTiO3", "space_group": "Pnma", "share_of_atoms": 0.696, "formation_energy_eV_per_atom": -3.455, "structure_is_from": "the Materials Project"}, {"formula": "CaFeO3", "space_group": "Pnma", "share_of_atoms": 0.19, "formation_energy_eV_per_atom": -2.231, "structure_is_from": "the Materials Project"}, {"formula": "Ca2Fe2O5", "space_group": "Pnma", "share_of_atoms": 0.114, "formation_energy_eV_per_atom": -2.452, "structure_is_from": "the Materials Project"}], "energy_above_that_mixture_meV_per_atom": 28}, "notes_on_the_results": {"notes": ["Through its 7 to 11 O, each Ca shares faces with 0 to 4 Ca, 0 to 2 Fe and 0 to 5 Ti, edges with 1 to 6 Ca, 0 to 3 Fe and 1 to 5 Ti, and corners with 5 to 9 Ca, 0 to 1 Fe and 0 to 2 Ti. Through their 6 O, Fe1 to Fe3 each share faces with 3 Ca, edges with 4 Ca, and corners with 1 Ca and 6 Ti. Through its 5 O, Fe4 shares a face with 1 Ca, edges with 4 Ca, and corners with 3 Ca and 5 Ti. Through its 6 O, Fe5 shares faces with 2 Ca, edges with 6 Ca, and corners with 6 Ti. Through its 5 to 6 O, each Ti shares faces with 1 to 3 Ca, edges with 3 to 5 Ca, and corners with 0 to 2 Ca, 0 to 5 Fe and 1 to 6 Ti (Ti–O–Ti 145 to 159°).", "The magnetic order is undecided, since the lowest states are too close to rank with confidence.", "Occupations of the d shells' natural orbitals, out of 1 for each spin, with U = 2.5 eV on Fe and 1.4 eV on Ti: Fe1, majority 1.00 × 3, 0.98, 0.96 and minority 0.27, 0.24, 0.11, 0.10, 0.09; Fe2, majority 1.00 × 3, 0.99, 0.91 and minority 0.28, 0.26, 0.12, 0.11, 0.10; Fe3, majority 1.00 × 2, 0.99 × 2, 0.73 and minority 0.36, 0.28, 0.17, 0.15, 0.14; Fe4, majority 1.00 × 2, 0.99, 0.98, 0.68 and minority 0.38, 0.29, 0.20, 0.18 × 2. Other sites are left out.", "The electrons with a U may settle in several states, and this is the lowest that a search found in this cell.", "Its Fermi level lies about 0.2 eV below a gap of about 0.4 eV, with 1 hole between them for every 79 atoms.", "The crystal comes out as a metal with its U, which suits insulators: a U favours moments, and an order of charges or orbitals that would open a gap can be missed."]}, "run_times": {"relaxation_and_ground_state": ["The learned potential PET-OMat, first guess at the structure, which DFT may not use (79 atoms): 15 s on 4 vCPUs (AMD EPYC).", "r²SCAN+U single point, 56 runs: from 36 s (79 atoms, 8 k-points, spin-polarised, light settings) to 21 min (79 atoms, 112 k-points, spin-polarised) on 16 vCPUs, summing to 4.6 h.", "r²SCAN+U single point (158 atoms, 56 k-points, spin-polarised): 13 min on 32 vCPUs (Intel Xeon).", "r²SCAN+U search for the lowest filling of the orbitals, 2 runs (79 atoms, 4 k-points, spin-polarised, light settings): 50 s to 4.4 min each on 16 vCPUs.", "r²SCAN+U relaxation (79 atoms, 48 k-points, spin-polarised, 12 steps): 20 min on 16 vCPUs (Intel Xeon).", "r²SCAN+U single point with band energies, 2 runs (79 atoms, 112 k-points, spin-polarised): 18 min (bands at 74 k-points) and 20 min (bands at 142 k-points) on 16 vCPUs (Intel Xeon).", "Together these used 97 vCPU-hours."]}}